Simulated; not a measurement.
{"formula": "C8H6F3NO", "space_group": "P-1", "property": "relaxed structure and formation energy", "method": {"name": "r²SCAN+rVV10", "program": "dft", "known_error": "On molecular and organic crystals with hydrogen in our tests, none with a Hubbard U, it put 14 formation energies 0.1 eV per atom below their measured enthalpies, and made volumes 5% too small, on average. Its competing phases and elements may have used any of our builds. Put on one zero, their energies agreed within 0.13 meV per atom in nine of ten, but about one magnetic run in fifty ended in another state."}, "notes": ["The hull is built from a list of measured and predicted phases of these elements, in the same method. Most of those were relaxed by a learned potential and then loosely by DFT, which in a few left the potential's cell as it was.", "The formation energy leaves out zero-point energy, which matters with so much hydrogen, and in our tests those of compounds rich in N–H bonds lay 0.06 to 0.19 eV per atom below their measured enthalpies.", "The cohesive energy is relative to free atoms, and not to free molecules.", "An organic compound can lie far above the hull and still keep, since its bonds change only over high barriers.", "The groups are judged by their atoms' distances, and leave out bonds to metals.", "A label such as C1 counts that element's sites, in the structure's order.", "The formation energy is relative to graphite, H₂ molecules, O₂ molecules, N₂ molecules and F₂ molecules.", "Our list of phases has no other structure of this formula, so none was compared.", "In a crystal of molecules, the gap in r²SCAN+rVV10 was typically 35 to 45% narrower than by G₀W₀ in our tests."], "values": {"formation_energy_eV_per_atom": -0.549, "energy_above_hull_meV_per_atom": 241, "cohesive_energy_eV_per_atom": 5.07, "band_gap_eV": 3.7, "gap_is_direct": true, "least_direct_gap_eV": 3.7, "density_g_per_cm3": 1.75, "volume_Å3_per_atom": 9.47, "magnetic_order": "none", "covalent_groups_of_non_metals_per_formula_unit": {"C8H6F3NO": 1}, "dimensions_of_bonding": 0, "is_polar": false, "nearest_neighbours_Å": {"H–N": 1.02, "C–H": 1.08, "C–O": 1.25, "C–F": 1.34, "C–C": 1.38}, "neighbours": {"C1": "1 O at 1.25 Å, 1 N at 1.33 Å and 1 C at 1.49 Å", "C2 and C3": "3 C at 1.39 to 1.50 Å", "C4": "3 F (1 at 1.34, 1 at 1.35 and 1 at 1.36 Å) and 1 C at 1.50 Å", "C5, C6, C7 and C8": "1 H at 1.08 Å and 2 C at 1.38 to 1.40 Å (C–C–C 119 to 120°)", "H1 and H4": "1 N at 1.02 to 1.03 Å, facing 1 O at 1.86 to 1.91 Å (N–H···O 153 to 177°)", "H2, H3, H5 and H6": "1 C at 1.08 Å", "O": "1 C at 1.25 Å", "N": "2 H at 1.02 and 1.03 Å (117° apart) and 1 C at 1.33 Å", "F1, F2 and F3": "1 C at 1.34 to 1.36 Å"}, "lowest_mixture_of_other_formulas": [{"formula": "C", "share_of_atoms": 0.395}, {"formula": "NH4(HF)3F", "space_group": "R3c", "share_of_atoms": 0.316, "formation_energy_eV_per_atom": -1.365, "structure_is_from": "the Materials Project"}, {"formula": "NH4HF2", "space_group": "Pmna", "share_of_atoms": 0.21, "formation_energy_eV_per_atom": -1.183, "structure_is_from": "the Materials Project"}, {"formula": "CO2", "space_group": "Pa-3", "share_of_atoms": 0.079, "formation_energy_eV_per_atom": -1.384, "structure_is_from": "the Materials Project"}], "energy_above_that_mixture_meV_per_atom": 241}, "measured": ["Measured at 150 K: a = 5.008 Å, b = 7.133 Å, c = 11.538 Å, α = 99.45°, β = 99.16° and γ = 101.02° (Organometallics, 2015; COD 4085828). The relaxed volume is 8.1% smaller. In the measured cell, the relaxed fractional coordinates put every atom but H within 0.19 Å of its measured place, and every H within 0.31 Å. A measured place of H is often rough, above all where it was found with X-rays, which hardly see H and put it too near the atom that it is bonded to.", "Measured: volume 10.30 Å³/atom (150 K, diffraction)."], "structure": {"cell": {"a": 4.924, "b": 7.002, "c": 11.015, "alpha": 101.98, "beta": 99.07, "gamma": 99.03}, "sites": [["C", "2i", 0.0214, 0.2887, 0.1054], ["C", "2i", 0.0528, 0.1303, 0.1753], ["C", "2i", 0.0864, 0.8363, 0.3086], ["C", "2i", 0.0997, 0.6888, 0.3891], ["C", "2i", 0.156, 0.1756, 0.7789], ["C", "2i", 0.172, 0.0284, 0.8452], ["C", "2i", 0.2962, 0.1402, 0.2629], ["C", "2i", 0.3128, -0.0066, 0.3291], ["H", "2i", 0.236, 0.5077, 0.0424], ["H", "2i", 0.3321, 0.2974, 0.7938], ["H", "2i", 0.3606, 0.0362, 0.9131], ["H", "2i", 0.4427, 0.3613, 0.1093], ["H", "2i", 0.4711, 0.2644, 0.2822], ["H", "2i", 0.5019, 0.0012, 0.3965], ["O", "2i", 0.2164, 0.6886, 0.9402], ["N", "2i", 0.2553, 0.4053, 0.096], ["F", "2i", 0.0534, 0.7652, 0.5058], ["F", "2i", 0.0935, 0.4795, 0.6597], ["F", "2i", 0.3527, 0.6367, 0.407]], "relaxed_in": "r²SCAN+rVV10", "before_relaxation": {"source": "a measured one from the Crystallography Open Database", "space_group": "P-1", "cell": {"a": 5.008, "b": 7.133, "c": 11.538, "alpha": 99.45, "beta": 99.16, "gamma": 101.02}, "sites": [["C", "2i", 0.013, 0.2877, 0.1043], ["C", "2i", 0.0383, 0.1324, 0.1746], ["C", "2i", 0.0642, 0.8426, 0.307], ["C", "2i", 0.0792, 0.6934, 0.3829], ["C", "2i", 0.1697, 0.1726, 0.7784], ["C", "2i", 0.1836, 0.0269, 0.8433], ["C", "2i", 0.2736, 0.1448, 0.2599], ["C", "2i", 0.2876, 0.0008, 0.3261], ["H", "2i", 0.2242, 0.4988, 0.041], ["H", "2i", 0.3203, 0.2824, 0.7925], ["H", "2i", 0.3465, 0.0356, 0.9006], ["H", "2i", 0.4182, 0.3423, 0.1016], ["H", "2i", 0.4261, 0.2531, 0.2729], ["H", "2i", 0.4491, 0.01, 0.3844], ["O", "2i", 0.2189, 0.6853, 0.9364], ["N", "2i", 0.2491, 0.3961, 0.0881], ["F", "2i", 0.0465, 0.7584, 0.4939], ["F", "2i", 0.1126, 0.4719, 0.6602], ["F", "2i", 0.3232, 0.6418, 0.3965]]}}, "notes_on_the_results": {"notes": ["DFT reaches this structure both by itself and after a learned potential has taken the relaxation's first steps. No distortion of lower symmetry was looked for, except any that an order of spins or orbitals brings, so the crystal may be unstable against one.", "Its volume ends 8% smaller than in the measured structure from which it began. The calculation leaves out thermal and zero-point expansion.", "The strongest bonds, judged by their lengths, form separate C₈H₆ONF₃ groups, and the shortest contact between those is H–O at 1.86 Å. Between atoms other than H it is O–N at 2.85 Å.", "No moments survive from a start with parallel spins.", "The band gap is direct, at the zone-boundary point k = (0.5, 0, 0). The valence bands are as high at the zone-boundary point k = (0.5, 0, −0.5), to within 0.01 eV. Here k is in the reciprocal axes of the conventional cell."]}, "run_times": {"relaxation_and_ground_state": ["The learned potential PET-MAD, first guess at the structure, which DFT may not use (38 atoms): 19 s on 4 vCPUs (Intel Xeon).", "r²SCAN+rVV10 single point, 2 runs (38 atoms, 30 k-points, spin-polarised): 9 to 10 s each on 16 vCPUs (AMD EPYC).", "r²SCAN+rVV10 relaxation, 5 runs (38 atoms): from 7 s (30 k-points, 2 steps) to 31 s (30 k-points, 14 steps) on 16 vCPUs (AMD EPYC), summing to 88 s.", "r²SCAN+rVV10 single point with band energies, 3 runs (38 atoms, 30 k-points): from 12 s (bands at 45 k-points) to 17 s (bands at 131 k-points) on 16 vCPUs (AMD EPYC), summing to 41 s.", "Together these used 41 vCPU-minutes."]}}